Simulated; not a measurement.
{"formula": "Sr2IrPtN", "space_group": "P4/mmm", "property": "Bader charges", "method": {"name": "r²SCAN, with Bader's analysis of the density", "program": "our DFT code", "known_error": "In our tests on over 100 crystals, our DFT code's and VASP's mean charges of an element differed by 0.01 e in the median, and by about 0.3 e at most, in perchlorates, where our DFT code's match a calculation with all the electrons."}, "notes": ["A Bader charge is not an oxidation state: in a salt it's usually smaller, and in an alloy it also counts how the atoms share the space.", "Our own script averages the atoms' charges, and gives any maximum of the density on a bond between two like atoms of a non-metal or metalloid to those atoms.", "Electrons between the atoms, as in an electride, count as an atom's unless the density has a maximum there.", "The values leave out spin–orbit coupling."], "values": {"mean_charges_e": {"Sr": 1.43, "Ir": -0.16, "Pt": -1.39, "N": -1.31}, "mean_basin_volumes_Å3": {"Sr": 17.8, "Ir": 25.4, "Pt": 34.6, "N": 12.0}}, "structure": {"cell": {"a": 5.383, "c": 3.716}, "sites": [["Sr", "2e", 0, 0.5, 0.5], ["Ir", "1a", 0, 0, 0], ["Pt", "1c", 0.5, 0.5, 0], ["N", "1b", 0, 0, 0.5]], "relaxed_in": "r²SCAN", "starting_structure": "a calculated one from the Alexandria database"}, "ground_state": {"method": "r²SCAN", "program": "our DFT code", "energy_above_hull_meV_per_atom": 69, "magnetic_order": "none"}, "run_times": {"this_property": ["Our DFT code, r²SCAN single point with Bader charges (5 atoms, 800 k-points): 14 s on 4 vCPUs (Intel Xeon)."]}}